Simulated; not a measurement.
{"formula": "WCo3", "space_group": "P-6m2", "property": "dilute substitutional solute", "of": {"solute": "As"}, "method": {"name": "r²SCAN supercell, relaxed in a fixed cell and corrected for its strain", "program": "dft", "known_error": "In pure non-magnetic metals, plain r²SCAN missed 22 measured heats of solution by 0.13 eV on average and up to 0.5, 32 changes of volume by 0.6 Å³ and up to 3.8, with transition metals' the worst, and 18 bindings with a vacancy by 0.07 eV and up to 0.2, and all three heats at saturation were 0.3 to 0.7 eV too high; no compound was checked; no magnet was checked in this functional."}, "notes": ["One atom of As took the place of one of W or Co in an antiferromagnetic supercell of 104 atoms that repeats every 9.5 Å, and the atoms were relaxed in the fixed cell. Each of three unlike sites was calculated.", "No site between the atoms was calculated. Each relaxation kept its starting symmetry, so a lower form with less would have been missed. Zero-point motion and the entropy of vibrations are left out.", "An element's sites are numbered in the order in which the structure lists them.", "The values leave out spin–orbit coupling.", "The remaining notes are on the crystal's structure and ground state.", "r²SCAN can give a metal moments that are too large, or that the real one lacks, and can choose the wrong order."], "caution": "Some of these results are doubtful; see the notes after them.", "structure": {"cell": {"a": 2.624, "c": 8.227}, "sites": [["W", "1a", 0, 0, 0], ["Co", "1b", 0, 0, 0.5], ["Co", "2h", "1/3", "2/3", 0.2674]], "relaxed_in": "r²SCAN", "starting_structure": "an ordered model of a disordered alloy, made by putting other elements into a structure from the Materials Project or the Crystallography Open Database and relaxing it with the learned potential PET-OMat"}, "values": {"replaces": "W", "heat_of_solution_from_its_element_eV": -1.81, "chemical_potential_of_the_replaced_atom_for_that_heat_from_its_element_eV": 0.0, "heat_of_solution_at_saturation_eV": -1.39, "change_of_volume_Å3_per_solute_atom": -2.1}, "ground_state": {"method": "r²SCAN", "program": "dft", "energy_above_hull_meV_per_atom": 305, "magnetic_order": "antiferromagnetic"}, "notes_on_the_results": {"notes": ["Another defect let the crystal relax to a form that is 4 meV per atom lower, so the crystal may be unstable, though in a metal so small a gain may come from the sampling of k-points.", "Its heat of solution on W is −1.81 eV, counted from black As (space group Cmce, not its usual form), so dissolving it gives off heat. That is for the growth of the host that favours the solute most, with a chemical potential, counted from the element at 0 K, of 0.00 eV for W, in equilibrium with elemental Co. It would be −0.60 eV on Co1 and −0.16 eV on Co2, in the growth that favours each. At saturation the heat on W is −1.39 eV, with chemical potentials, counted from the elements at 0 K, of −0.42 eV for As and 0.00 eV for W, in equilibrium with elemental Co and solid CoAs₂ from the Materials Project. With little or no cost even then, it may dissolve far beyond the dilute limit, or form a compound that isn't listed. The host lies 305 meV per atom above its competing phases, which set the chemical potentials. Its own atoms' are on average that much higher, and one element's may be several times that, which would shift the heats.", "Relaxing moves the nearest atoms: 6 W by 0.06 Å inwards on average; 6 Co by 0.06 Å outwards on average. By the cell's stress and the host's bulk modulus, each atom of As would shrink the crystal by 2.1 Å³, or 17% of a mean atom's volume. The As has next to no moment.", "The remaining notes are on the crystal's structure and ground state.", "Another structure of this formula, a measured one (COD 1524836) in space group P6_3/mmc, lies 217 meV per atom below the crystal."]}, "run_times": {"this_property": ["Choice of a supercell: 2 s on 16 vCPUs (Intel Xeon).", "r²SCAN single point, 3 runs (8 atoms, 1,404 k-points, spin-polarised): 80 to 85 s each on 16 vCPUs (AMD EPYC), summing to 4.2 min.", "r²SCAN single point, 3 runs (104 atoms, 108 k-points, spin-polarised): 13 to 35 min each on 32 vCPUs, summing to 81 min.", "r²SCAN relaxation in a fixed cell, 6 runs (104 atoms, 18 k-points, spin-polarised): from 8.1 min (5 steps) to 11 min (7 steps) on 16 vCPUs (AMD EPYC), summing to 58 min.", "Together these used 60 vCPU-hours.", "Its runs, timed or not, include those on the perfect crystal, but not any shared ones behind its elements' energies and its competing phases."]}}